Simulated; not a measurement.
{"formula": "AgMg2WO6", "space_group": "P1", "property": "magnetic ground state among collinear orders", "method": {"name": "r²SCAN", "program": "dft", "known_error": "On insulators without a U in our tests, it told rightly whether a magnet has a net moment or is an antiferromagnet in 124 of 135, missed measured ordered moments by 0.4 μB on average, and gave an order to 9 of 22 that really have none. Its competing phases and elements may have used any of our builds. Put on one zero, their energies agreed within 0.13 meV per atom in nine of ten, but about one magnetic run in fifty ended in another state."}, "notes": ["The moments are spins alone, and a site's is that within a sphere whose radius is about 0.4 of its atom's shortest bond.", "A label such as O1 counts that element's sites, in the structure's order.", "The values with spin–orbit coupling rest on a further run, with no atom moved and the spins started along c. All the others leave it out."], "caution": "Some of these results are doubtful; see the notes after them.", "values": {"magnetic_order": "ferromagnetic", "kind_of_order_is_decided_in_this_method": true, "net_moment_μB_per_formula_unit": 1.0, "magnetisation_T": 0.1, "site_moments_μB": {"Ag": 0.4, "O1": 0.22, "O2": 0.06, "O3": 0.05, "O5": 0.17, "O6": 0.04}, "with_spin_orbit": {"sizes_of_spin_moments_μB": {"Ag": 0.4, "O": {"from": 0.02, "to": 0.21}}, "net_spin_moment_μB_per_formula_unit": 0.99}, "without_it_on_the_same_k_points": {"sizes_of_spin_moments_μB": {"Ag": 0.4, "O": {"from": 0.02, "to": 0.21}}, "net_spin_moment_μB_per_formula_unit": 1.0}, "list_of_orders": [{"order": "parallel spins", "energy_meV_per_magnetic_atom": 0}, {"order": "spins opposed in none of the Ag–Ag pairs at 5.15 Å, none at 5.29 Å and half at 5.55 Å", "energy_meV_per_magnetic_atom": 2.6}, {"order": "spins opposed in none of the Ag–Ag pairs at 5.15 Å, all at 5.29 Å and none at 5.55 Å", "energy_meV_per_magnetic_atom": 3.2}, {"order": "spins opposed in none of the Ag–Ag pairs at 5.15 Å, all at 5.29 Å and all at 5.55 Å", "energy_meV_per_magnetic_atom": 3.4}, {"order": "spins opposed in all of the Ag–Ag pairs at 5.15 Å, none at 5.29 Å and none at 5.55 Å", "energy_meV_per_magnetic_atom": 6.4}]}, "structure": {"cell": {"a": 5.146, "b": 5.293, "c": 5.548, "alpha": 62.98, "beta": 89.65, "gamma": 61.29}, "sites": [["Ag", "1a", 0, 0, 0], ["Mg", "1a", 0.28, 0.4323, 0.8562], ["Mg", "1a", 0.782, 0.4368, 0.3603], ["W", "1a", 0.4881, 0.0266, 0.4669], ["O", "1a", 0.0888, 0.2411, 0.1747], ["O", "1a", 0.2143, 0.2119, 0.6518], ["O", "1a", 0.4325, 0.4494, 0.1929], ["O", "1a", 0.5269, 0.6122, 0.6206], ["O", "1a", 0.664, 0.9146, 0.1799], ["O", "1a", 0.8561, 0.905, 0.6653]], "relaxed_in": "r²SCAN", "starting_structure": "a calculated one from the Materials Project"}, "ground_state": {"method": "r²SCAN", "program": "dft", "energy_above_hull_meV_per_atom": 96}, "notes_on_the_results": {"notes": ["By their coarse meshes of k-points, the list's energies can be several meV off.", "Learned potentials relaxed some other structures of this formula and put them higher, and DFT didn't calculate them, so one may still be lower.", "This is the lowest state found from ten collinear starts. The list's distances and energies, per Ag, are from rougher runs with fewer k-points, on the structure relaxed from parallel spins. With the full k-points, and relaxed only where that promised a gain, the best other state of short period (spins opposed in none of the pairs at 5.15 Å, all at 5.29 Å and none at 5.55 Å) lies 3.2 meV per Ag higher. An order that turns over less often, as with two layers up and two down, or unevenly, as with one spin in four, lies closer to parallel spins, at +2.6 meV per Ag with the full k-points, but isn't counted as the best other state. The list leaves out further states, from +6.2 up.", "Without a U, the gap in r²SCAN of a compound with moments on an open d shell can be several times too narrow."]}}